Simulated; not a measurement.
{"property": "formation energy and charge levels of a defect in a 2D semiconductor or insulator", "host": "monolayer h-BN (honeycomb)", "formula": "BN", "defect": "a vacancy on a site of N beside a vacancy on a site of N", "symbol": "v_N–v_N", "series": ["Atoms on a site of N, beside a vacancy on a site of N, in monolayer h-BN, with what is put in changing", "Monolayers with a vacancy on the site of an anion beside a vacancy on the site of an anion, with the host changing"], "method": "Plane-wave PAW DFT in our DFT code, on a free-standing monolayer that repeats only in its plane, with no symmetry and no vibrations. r²SCAN+rVV10 made 71 rough relaxations in a cell of 50 sites at one k-point, from different sites, remade bonds, random moves and net spins, and from the lowest neutral shapes among 120 relaxations in the learned potential PET-MAD and in another. r²SCAN+rVV10 relaxed the lowest few at each charge in the main cell of 162 sites at Γ, and HSE06, which has no dispersion here, relaxed the lowest few of those, and each charge's shape at the next. r²SCAN+rVV10 also tried HSE06's lowest. rev-vdW-DF2 relaxed only r²SCAN+rVV10's lowest, or failing that HSE06's. Each of these three functionals has its own lattice, which is held. Forces were brought under 0.025 eV/Å. The charges from −2 to +2 were tried. The screened hybrid is a single point on HSE06's structure. It is r²SCAN with a share of exact exchange that follows the sheet's calculated screening, from 18% at short range to 100% at long range. Spin–orbit coupling is only in the values that name it, which are single points with any moment along the normal. Each listed charge's lowest state in the main cell was tested by our DFT code's search for lower electronic states. A charged cell is corrected to a lone defect by our own form of the dielectric-slab correction (after Komsa and others, Phys. Rev. X 4, 031044), with r²SCAN+rVV10's static polarisabilities and the far atoms' potentials. The large cell has 288 sites.", "lab_check_and_known_error": "This kind missed its lab check for levels, sites and ionisation energies, and passed it for the type of doping. The levels were measured by tunnelling in Mo and W dichalcogenides on substrates, while these sheets are free, and are themselves uncertain by 0.1 to 0.35 eV. With spin–orbit shifts added, HSE06's one-electron levels missed 21 measured depths by 0.30 eV on average (14% of the gap, against a mark of 10%), mostly by being shallower, and ordered 87% of clearly different pairs rightly. Its charge transition levels missed 12 by 0.29 eV (15%), the screened hybrid's by 0.27 (14%), and both ordered only 55% rightly. HSE06 had the measured type of doping in 24 of 26 cases, and the site, shape or spin in 10 of 14, some of them measured on thicker crystals, and two hosts' ionisation energies missed by 3% on average. Before doubtful measurements were set aside those were 25 of 29, 10 of 15 and, for three hosts, 6%. No formation energy was checked against a measurement. In r²SCAN+rVV10, and mostly in Mo and W dichalcogenides, a cell about twice as large moved formation energies and levels by 0.02 eV on average (under 1% of the mean energy or gap), though a shallow carrier's can move by 0.2. In that functional VASP repeated 49 formation energies to 0.02 eV on average (0.7% of their mean size), and 99 levels to under 0.01 eV (0.3% of the gap). In 59 cases from across this kind, a search with three times the starts found an HSE06 state that was over 0.1 eV lower (4% of a typical gap) at 10 of 195 charges, by up to 0.85 eV, though at none in a Mo or W dichalcogenide.", "definitions": "A defect counts as named while its guests stay near their sites and no other atom leaves its own by most of a bond. Other defects of the same atoms, such as swaps, weren't searched in full. Charge transition levels are thermodynamic, between the lowest shapes and spins found at each charge, and include the weakly screened energy of charging a sheet in vacuum. Of the band gaps, only the screened hybrid's and G₀W₀'s have that energy too, so a level just beyond another method's edge (a negative depth) can be inside a free sheet's gap. The screened hybrid's depths can be a few tenths of an eV too large, as its gap is mostly wider than G₀W₀'s and lacks spin–orbit coupling. A substrate or a dielectric would narrow the gap, and make donors and acceptors shallower. A carrier spreads over the cell if its mean weight on the outer half of the atoms is over 60% of that on all. A charge that is only such a carrier isn't counted, and a method that doesn't hold a charge has no value for its levels. A defect that is positive at mid-gap acts as a donor, and one that is negative as an acceptor, while a neutral one may still be a deep trap. There two charges are given where a level lies within 0.1 eV, and a neutral defect's spread carrier counts as given up. The screening length is 2π times the in-plane polarisability. One-electron levels are Kohn–Sham eigenvalues above that method's valence band, aligned by the far atoms with no charge correction. They're among the ten bands on either side of the last filled one, less those that spread over the cell. Without spin or spin–orbit coupling each holds two electrons. HSE06's solid reservoirs have r²SCAN+rVV10's cells, which are scaled to its own minimum unless they hold layers, chains or molecules. In a limit that is rich in one of the host's elements, the monolayer sets the other's, and no further compound is considered. A method in which the monolayer is unstable against its elements has no such limits. Heights count from the bent sheet, and nearest atoms are in Å from the defect's middle, with z along the normal. Moments are Hirshfeld's. A small v is a vacancy.", "notes": ["The bottom of this sheet's conduction band is a weakly bound state near the vacuum level, so depths from it are less sure.", "v_N–v_N(-1) bends or strains the whole cell, so its energy depends on the cell's size.", "In HSE06 the level to the charge -2 lies well inside the conduction band, and isn't listed."], "host_values": {"lattice_constants_Å": {"HSE06": [2.495], "r²SCAN+rVV10": [2.499], "rev-vdW-DF2": [2.509]}, "bonds_in_HSE06_Å": {"B–N": [1.44]}, "band_gap_eV": {"HSE06": 5.67, "screened hybrid": 7.72, "r²SCAN+rVV10": 5.21, "rev-vdW-DF2": 4.36, "r²SCAN+rVV10 with spin–orbit coupling": 5.21, "G₀W₀ from r²SCAN, on HSE06's structure": 7.34}, "valence_band_from_the_vacuum_eV": {"HSE06": -6.57, "screened hybrid": -7.85, "r²SCAN+rVV10": -6.04, "rev-vdW-DF2": -5.97, "r²SCAN+rVV10 with spin–orbit coupling": -6.04}, "static_screening_length_in_r²SCAN+rVV10_Å": 8.6, "formation_energy_eV_per_formula_unit": {"HSE06": -2.67, "r²SCAN+rVV10": -2.69, "rev-vdW-DF2": -2.55}}, "formation_energy_when_neutral_eV": {"caution": "Some of these results are doubtful; see the notes after them.", "from N₂ gas": {"HSE06": 12.36, "r²SCAN+rVV10": 12.61, "rev-vdW-DF2": 12.01, "r²SCAN+rVV10 in the large cell": 12.51}, "B-rich": {"HSE06": 7.02, "r²SCAN+rVV10": 7.23, "rev-vdW-DF2": 6.91}, "N-rich": {"HSE06": 12.36, "r²SCAN+rVV10": 12.61, "rev-vdW-DF2": 12.01}, "notes_on_the_results": {"caution": ["The defect bends or strains the whole cell, so its energies depend on the cell's size, and a substrate would change them."]}}, "energy_to_part_it_into_its_two_neutral_defects_eV": {"HSE06": 3.64, "r²SCAN+rVV10": 3.28, "rev-vdW-DF2": 3.36}, "charge_with_the_Fermi_level_at_mid_gap": {"HSE06": "0", "screened hybrid": "0", "r²SCAN+rVV10": "0", "rev-vdW-DF2": "0"}, "charges_stable_within_the_gap": {"HSE06": [1, 0, -1], "screened hybrid": [1, 0, -1]}, "charge_transition_levels": [{"transition": "(+2/+1)", "from_the_vacuum_eV": {"HSE06": -7.74, "screened hybrid": -7.87, "r²SCAN+rVV10": -7.65, "rev-vdW-DF2": -7.72, "r²SCAN+rVV10 with spin–orbit coupling": -7.65, "r²SCAN+rVV10 in the large cell": -7.71}, "above_the_valence_band_eV": {"HSE06": -1.17, "screened hybrid": -0.03, "r²SCAN+rVV10": -1.61, "rev-vdW-DF2": -1.75, "r²SCAN+rVV10 with spin–orbit coupling": -1.61, "r²SCAN+rVV10 in the large cell": -1.67}, "below_the_conduction_band_eV": {"HSE06": 6.84, "screened hybrid": 7.75, "r²SCAN+rVV10": 6.82, "rev-vdW-DF2": 6.11, "r²SCAN+rVV10 with spin–orbit coupling": 6.82, "r²SCAN+rVV10 in the large cell": 6.87}}, {"transition": "(+1/0)", "from_the_vacuum_eV": {"HSE06": -5.87, "screened hybrid": -5.85, "r²SCAN+rVV10": -5.69, "rev-vdW-DF2": -5.92, "r²SCAN+rVV10 with spin–orbit coupling": -5.69, "r²SCAN+rVV10 in the large cell": -5.74}, "above_the_valence_band_eV": {"HSE06": 0.7, "screened hybrid": 2.0, "r²SCAN+rVV10": 0.36, "rev-vdW-DF2": 0.05, "r²SCAN+rVV10 with spin–orbit coupling": 0.35, "r²SCAN+rVV10 in the large cell": 0.3}, "below_the_conduction_band_eV": {"HSE06": 4.97, "screened hybrid": 5.72, "r²SCAN+rVV10": 4.85, "rev-vdW-DF2": 4.31, "r²SCAN+rVV10 with spin–orbit coupling": 4.85, "r²SCAN+rVV10 in the large cell": 4.9}}, {"transition": "(0/-1)", "from_the_vacuum_eV": {"HSE06": -2.09, "screened hybrid": -2.19, "r²SCAN+rVV10": -2.21, "rev-vdW-DF2": -2.36, "r²SCAN+rVV10 with spin–orbit coupling": -2.2, "r²SCAN+rVV10 in the large cell": -2.2}, "above_the_valence_band_eV": {"HSE06": 4.48, "screened hybrid": 5.66, "r²SCAN+rVV10": 3.84, "rev-vdW-DF2": 3.61, "r²SCAN+rVV10 with spin–orbit coupling": 3.84, "r²SCAN+rVV10 in the large cell": 3.85}, "below_the_conduction_band_eV": {"HSE06": 1.19, "screened hybrid": 2.06, "r²SCAN+rVV10": 1.37, "rev-vdW-DF2": 0.75, "r²SCAN+rVV10 with spin–orbit coupling": 1.37, "r²SCAN+rVV10 in the large cell": 1.36}}], "agreement_of_the_methods": "HSE06, r²SCAN+rVV10 and rev-vdW-DF2 agree on the sign of the formation energy from the elements, and span 0.60 eV, or 5% of the largest. HSE06, screened hybrid, r²SCAN+rVV10 and rev-vdW-DF2 agree on its charge at mid-gap. From the vacuum, the 4 functionals' (+2/+1) levels span 0.22 eV, or 4% of HSE06's gap. From the vacuum, the 4 functionals' (+1/0) levels span 0.23 eV, or 4% of HSE06's gap. From the vacuum, the 4 functionals' (0/-1) levels span 0.27 eV, or 5% of HSE06's gap.", "states": [{"charge": 2, "method": "HSE06", "net_spin_μB": 0, "structure": "A site of N is empty, and around it B–B is 2.30, 2.51 and 2.60 Å, against 2.50 Å in the perfect sheet. A site of N is empty, and around it B–B is 2.30, 2.51 and 2.60 Å, against 2.50 Å in the perfect sheet. The two sites are 2.49 Å apart.", "one_electron_levels_in_the_gap_eV": {"HSE06": ["2.30: empty, 85% on B, 15% on N", "2.40: empty, 79% on B, 21% on N", "3.56: empty, 81% on B, 19% on N", "4.29: empty, 86% on B, 14% on N", "4.97: empty, 77% on B, 23% on N", "5.13: empty, 77% on B, 23% on N", "5.23: empty, 77% on B, 23% on N", "5.39: empty, 75% on B, 25% on N", "5.44: empty, 80% on B, 20% on N", "5.59: empty, 73% on B, 27% on N"], "r²SCAN+rVV10 with spin–orbit coupling": ["1.56 (×2): empty", "1.67 (×2): empty", "2.85 (×2): empty", "3.46 (×2): empty", "4.16 (×2): empty", "4.39 (×2): empty", "4.48 (×2): empty", "4.65 (×2): empty", "4.69 (×2): empty", "4.84 (×2): empty"]}, "charge_correction_eV": 3.46, "nearest_atoms": ["B 1.80 -0.39 0.03", "B 0.56 1.75 0.01", "B -0.50 -0.29 0.02", "B -1.94 1.87 -0.02", "B 0.65 -2.62 0.02", "N -1.72 -0.99 0.02", "N 3.03 -1.09 0.04", "N 0.57 3.17 0.00", "N 1.79 1.03 0.03", "N -3.08 1.09 -0.01", "N -0.60 -3.21 0.02", "N -1.86 3.24 -0.04", "N 1.87 -3.23 0.02", "B -1.83 -2.49 0.03", "B -3.07 -0.34 0.02", "B 3.13 -2.53 0.03", "B -0.63 3.98 -0.03"]}, {"charge": 1, "method": "HSE06", "net_spin_μB": 1, "structure": "A site of N is empty, and around it B–B is 1.98, 2.94 and 3.22 Å, against 2.50 Å in the perfect sheet. A site of N is empty, and around it B–B is 1.84, 1.98 and 2.64 Å, against 2.50 Å in the perfect sheet. The two sites are 2.49 Å apart. Of the host's atoms, these have drawn together: B–B from 2.50 to 1.84 Å.", "largest_moments_μB": ["B 0.38", "B 0.21", "B 0.14", "N 0.06"], "one_electron_levels_in_the_gap_eV": {"HSE06": ["2.62: up, empty, 78% on B, 22% on N", "4.29: up, empty, 81% on B, 19% on N", "2.02: down, empty, 85% on B, 15% on N", "2.88: down, empty, 79% on B, 21% on N", "4.32: down, empty, 81% on B, 19% on N"], "r²SCAN+rVV10 with spin–orbit coupling": ["1.36: empty", "1.83: empty", "2.06: empty", "3.50: empty", "3.54: empty", "4.88: empty", "5.02 (×2): empty", "5.07: empty", "5.15 (×2): empty", "5.19 (×3): empty"]}, "charge_correction_eV": 0.86, "nearest_atoms": ["B -0.95 0.35 0.00", "B 0.82 -2.34 0.00", "B 1.83 -0.64 0.00", "B 0.59 1.60 0.00", "B -2.05 1.82 0.00", "N -1.78 -0.80 0.00", "N -0.49 -3.03 0.00", "N 1.79 0.86 0.00", "N 0.55 3.06 0.00", "N -1.93 3.21 0.00", "N 1.94 -3.23 0.00", "N 3.15 -1.15 0.00", "N -3.26 1.14 0.00", "B -1.75 -2.33 0.00", "B -0.66 3.88 0.00", "B -3.18 -0.28 0.00", "B 3.21 -2.58 0.00"]}, {"charge": 0, "method": "HSE06", "net_spin_μB": 0, "structure": "One B lies 0.05 Å along the normal and 0.63 Å sideways from a site of N, with 1 N at 1.53 Å and 2 B at 1.69 and 1.79 Å. A site of N is empty, and around it B–B is 1.95 Å, against 2.50 Å in the perfect sheet. A site of B is empty. The sheet bends by 0.7 Å across the cell.", "Bader_charges_e": ["B +0.73"], "one_electron_levels_in_the_gap_eV": {"HSE06": ["0.87: filled, 84% on B, 16% on N", "3.92: empty, 82% on B, 18% on N", "4.93: empty, 81% on B, 19% on N"], "r²SCAN+rVV10 with spin–orbit coupling": ["0.96 (×2): filled", "3.07 (×2): empty", "4.11 (×2): empty"]}, "nearest_atoms": ["B -0.64 0.84 0.20", "N -1.47 -0.44 0.21", "B 1.17 -2.01 -0.07", "B 0.88 1.79 0.00", "B 2.17 -0.34 -0.11", "B -1.74 2.07 0.53", "B -1.41 -1.94 0.08", "N -0.16 -2.69 -0.02", "N 0.86 3.31 0.05", "N 2.15 1.14 -0.08", "B -2.85 0.05 0.43", "N -2.99 1.44 0.71", "N 2.28 -2.93 -0.13", "N -1.64 3.49 0.43", "N 3.50 -0.86 -0.17", "B -0.36 4.12 0.21"]}, {"charge": -1, "method": "HSE06", "net_spin_μB": 1, "structure": "One B lies 0.56 Å sideways from a site of N, with 2 B at 1.62 and 1.68 Å and 1 N at 1.64 Å. A site of N is empty, and around it B–B is 1.96 Å, against 2.50 Å in the perfect sheet. A site of B is empty. The sheet bends by 0.7 Å across the cell.", "largest_moments_μB": ["B 0.38", "B 0.18", "B 0.15"], "Bader_charges_e": ["B +0.65"], "one_electron_levels_in_the_gap_eV": {"HSE06": ["0.16: up, filled, 83% on N, 17% on B", "0.54: up, filled, 84% on N, 16% on B", "2.09: up, filled, 86% on B, 14% on N", "3.80: up, filled, 82% on B, 18% on N", "5.44: up, empty, 81% on B, 19% on N", "0.21: down, filled, 83% on N, 17% on B", "0.59: down, filled, 84% on N, 16% on B", "2.31: down, filled, 87% on B, 13% on N", "5.41: down, empty, 81% on B, 19% on N", "5.56: down, empty, 85% on B, 15% on N"], "r²SCAN+rVV10 with spin–orbit coupling": ["0.19: filled", "0.22: filled", "0.55: filled", "0.59: filled", "2.17: filled", "2.38: filled", "3.42: filled", "4.60 (×2): empty", "4.74: empty"]}, "charge_correction_eV": 0.92, "nearest_atoms": ["B -0.61 0.88 0.20", "B 0.83 1.74 0.04", "B 1.14 -2.02 -0.09", "N -1.50 -0.49 0.21", "B 2.15 -0.34 -0.13", "B -1.72 2.04 0.46", "B -1.44 -1.94 0.10", "N -0.17 -2.71 -0.01", "N 0.85 3.31 0.09", "N 2.15 1.12 -0.09", "B -2.85 0.02 0.40", "N -2.99 1.42 0.62", "N 2.26 -2.94 -0.16", "N -1.64 3.49 0.41", "N 3.49 -0.88 -0.22", "B -0.36 4.11 0.22"]}], "lowest_neutral_shapes_of_the_search": [{"method": "r²SCAN+rVV10, roughly, in the small cell", "above_the_lowest_eV": 0.0, "net_spin_μB": 0, "structure": "One B lies 0.05 Å along the normal and 0.62 Å sideways from a site of N, with 1 N at 1.56 Å and 2 B at 1.68 and 1.81 Å. A site of N is empty, and around it B–B is 2.00 Å, against 2.50 Å in the perfect sheet. A site of B is empty. The sheet bends by 0.3 Å across the cell."}, {"method": "r²SCAN+rVV10, roughly, in the small cell", "above_the_lowest_eV": 1.68, "net_spin_μB": 0, "structure": "One B lies 0.99 Å along the normal and 0.22 Å sideways from a site of B, with 1 N at 1.41 Å. A site of N is empty, and around it B–B is 2.08 Å, against 2.50 Å in the perfect sheet. A site of N is empty, and around it B–B is 2.08 Å, against 2.50 Å in the perfect sheet. The sheet bends by 0.2 Å across the cell."}], "run_times": ["r²SCAN+rVV10 single point in our DFT code (50 atoms): 9 s on 4 vCPUs (AMD EPYC).", "r²SCAN+rVV10 rough relaxations of the search, up to eight in turn, in our DFT code, 16 runs (48 atoms): 26 to 765 s each on 4 vCPUs (AMD EPYC, Intel Xeon).", "relaxations with a learned potential, and not DFT (48 atoms): 3 s on one shared H100.", "relaxations with the learned potential PET-MAD, and not DFT (48 atoms): 85 s on 16 vCPUs (Intel Xeon).", "r²SCAN+rVV10 single point in our DFT code, 7 runs (160 to 162 atoms): 26 to 409 s each on 16 vCPUs (AMD EPYC).", "r²SCAN+rVV10 relaxation in our DFT code, 6 runs (160 atoms): 53 to 3,182 s each on 16 vCPUs (AMD EPYC).", "HSE06 single point in our DFT code (162 atoms): 16 s on one H200.", "HSE06 relaxation in our DFT code, 8 runs (160 atoms): 15 to 40 s each on one H200.", "HSE06 relaxation in our DFT code, 3 runs (160 atoms): 23 to 135 s each on one H100.", "HSE06 search for a lower electronic state in our DFT code, 3 runs (160 atoms): 22 to 115 s each on one H200.", "r²SCAN+rVV10 search for a lower electronic state in our DFT code, 5 runs (160 atoms): 79 to 6,137 s each on 16 vCPUs (AMD EPYC).", "screened hybrid single point in our DFT code (162 atoms): 33 s on one H200.", "screened hybrid single point with a search for a lower electronic state in our DFT code, 5 runs (160 atoms): 29 to 154 s each on one H200.", "rev-vdW-DF2 single point in our DFT code (162 atoms): 27 s on 16 vCPUs (AMD EPYC).", "rev-vdW-DF2 relaxation with a search for a lower electronic state in our DFT code, 5 runs (160 atoms): 93 to 673 s each on 16 vCPUs (AMD EPYC).", "r²SCAN+rVV10 spin–orbit single point in our DFT code (162 atoms): 14 s on one H200.", "r²SCAN+rVV10 spin–orbit single point with a search for a lower electronic state in our DFT code, 5 runs (160 atoms): 12 to 43 s each on one H200.", "r²SCAN+rVV10 single point in our DFT code (288 atoms): 11 s on one H200.", "r²SCAN+rVV10 relaxation in our DFT code, 4 runs (286 atoms): 18 to 67 s each on one H200.", "HSE06 search for a lower electronic state in our DFT code, 3 runs (160 atoms): 26 to 285 s each on one H100.", "r²SCAN+rVV10 relaxation in our DFT code (286 atoms): 16 s on one H100."]}